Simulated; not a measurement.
{"formula": "FeCo2PdN", "space_group": "P4/mmm", "property": "relaxed structure and formation energy", "method": {"name": "r²SCAN", "program": "dft", "known_error": "On magnetic metals in our tests, it missed measured formation enthalpies by 0.08 eV per atom and volumes by 2% on average. Its competing phases and elements may have used any of our builds. Put on one zero, their energies agreed within 0.13 meV per atom in nine of ten, but about one magnetic run in fifty ended in another state."}, "notes": ["A learned potential took the relaxation's first steps, and DFT finished it. No distortion of lower symmetry was looked for, except any that an order of spins or orbitals brings, so the crystal may be unstable against one.", "The hull is built from a list of measured and predicted phases of these elements, in the same method. Most of those were relaxed by a learned potential and then loosely by DFT, which in a few left the potential's cell as it was.", "In our tests the cohesive energies of 22 transition metals missed by 0.4 eV per atom on average, and a compound carries its elements' errors in proportion.", "The states at the Fermi level are averaged over about 0.1 eV.", "Our list of phases has no other structure of this formula, so none was compared.", "r²SCAN can give a metal moments that are too large, or that the real one lacks, and can choose the wrong order.", "r²SCAN puts the magnetic metals Cr, Fe and Co too low in energy beside many of their compounds, so this crystal's energy above the hull may be too high."], "structure": {"cell": {"a": 3.768, "c": 3.888}, "sites": [["Fe", "1a", 0, 0, 0], ["Co", "2e", 0, 0.5, 0.5], ["Pd", "1c", 0.5, 0.5, 0], ["N", "1b", 0, 0, 0.5]], "relaxed_in": "r²SCAN", "before_relaxation": {"source": "a calculated one from the Alexandria database", "space_group": "P4/mmm", "cell": {"a": 3.797, "c": 3.876}, "sites": [["Fe", "1a", 0, 0, 0], ["Co", "2e", 0, 0.5, 0.5], ["Pd", "1c", 0.5, 0.5, 0], ["N", "1b", 0, 0, 0.5]]}}, "values": {"formation_energy_eV_per_atom": -0.096, "energy_above_hull_meV_per_atom": 10, "cohesive_energy_eV_per_atom": 4.7, "band_gap_eV": 0.0, "states_at_fermi_level_per_eV_per_atom": 0.56, "unenhanced_sommerfeld_coefficient_mJ_per_K2_per_mol_of_atoms": 1.33, "density_g_per_cm3": 8.85, "volume_Å3_per_atom": 11.04, "magnetic_order": "ferromagnetic", "kind_of_order_is_decided_in_this_method": true, "net_moment_μB_per_formula_unit": 6.66, "dimensions_of_bonding": 3, "is_polar": false, "nearest_neighbours_Å": {"Co–N": 1.88, "Fe–N": 1.94, "Fe–Pd": 2.66}, "neighbours": {"Fe": "2 N at 1.94 Å (180° apart), 4 Pd at 2.66 Å and 8 Co at 2.71 Å", "Co": "2 N at 1.88 Å (180° apart), 4 Co at 2.66 Å, 4 Fe at 2.71 Å and 4 Pd at 2.71 Å", "Pd": "4 Fe at 2.66 Å and 8 Co at 2.71 Å [cuboctahedron]", "N": "4 Co at 1.88 Å and 2 Fe at 1.94 Å [NCo₄Fe₂ octahedron]"}, "shortest_distances_of_other_pairs_Å": {"Fe–Fe": 3.77, "Pd–Pd": 3.77}, "lowest_mixture_of_other_formulas": [{"formula": "Fe3Co4", "space_group": "I4/mmm", "share_of_atoms": 0.333, "formation_energy_eV_per_atom": -0.189, "structure_is_from": "Alexandria"}, {"formula": "Fe2Pd7", "space_group": "Fmmm", "share_of_atoms": 0.257, "formation_energy_eV_per_atom": -0.157, "structure_is_by_analogy": true}, {"formula": "Co", "share_of_atoms": 0.209}, {"formula": "N2", "space_group": "Pa-3", "share_of_atoms": 0.2, "formation_energy_eV_per_atom": -0.016, "structure_is_from": "the Materials Project"}], "energy_above_that_mixture_meV_per_atom": 10}, "notes_on_the_results": {"notes": ["The formation energy is relative to ferromagnetic bcc Fe, ferromagnetic fcc Co (lower in r²SCAN than its usual form), fcc Pd (ferromagnetic in r²SCAN, unlike the real metal; the moments lower that metal by about 10 meV per Pd atom) and N₂ molecules."]}, "run_times": {"relaxation_and_ground_state": ["The learned potential PET-OMat, first guess at the structure, which DFT may not use (5 atoms): 10 s on 4 vCPUs (Intel Xeon).", "r²SCAN single point, 16 runs: from 7 s (5 atoms, 150 k-points, spin-polarised) to 38 s (10 atoms, 300 k-points, spin-polarised, light settings) on 4 vCPUs (AMD EPYC), summing to 4.8 min.", "r²SCAN single point, 2 runs (spin-polarised, light settings): 11 s (10 atoms, 300 k-points) and 18 s (20 atoms, 256 k-points) on 16 vCPUs (AMD EPYC).", "r²SCAN relaxation (5 atoms, 686 k-points, spin-polarised, 6 steps): 22 s on 4 vCPUs (AMD EPYC).", "r²SCAN relaxation, 2 runs (10 atoms, spin-polarised): 15 s (384 k-points, 6 steps) and 29 s (7×7×7 k-mesh, 7 steps) on 16 vCPUs (AMD EPYC).", "r²SCAN single point with band energies (5 atoms, 1,568 k-points, bands at 343 k-points, spin-polarised): 10 s on 16 vCPUs (AMD EPYC).", "Together these used 43 vCPU-minutes."]}}